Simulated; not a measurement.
{"material": "amorphous Al₀.₇Mg₀.₃O₁.₃₅ on GaSb", "family": "amorphous insulators on silicon, germanium and other cubic channels", "design": {"channel": "GaSb", "host": "Al", "guest": "Mg", "share": 0.3, "nitrogen": 0}, "what": "band alignment of amorphous Al₀.₇Mg₀.₃O₁.₃₅ and GaSb(001), as the mean of 10 stacks", "method": "A stack is periodic, with two abrupt interfaces on GaSb(001), and has no native oxide, interlayer or hydrogen. No fixed charge is added. Both of the channel's faces end in Ga. The insulator has just enough extra anions to take the electrons of the faces' cut bonds. The insulator was melted and quenched between the faces by the learned potential PET-MAD, with every mass set to 25 u, under restraints that keep the channel whole, its back bonds free of anions, the anions apart and the film unpolarised. Then r²SCAN relaxed it for up to about eight steps at one k-point, with the channel's inner planes held, and lined up the two sides by the potentials at their atoms. The insulator's edges are medians over 6 cells of the glass alone, which PET-MAD quenched and r²SCAN relaxed. They are from PBE0 with 1/ε∞ of exact exchange, in one snapshot of PET-MAD's zero-point and 300 K vibrations. The channel's edges are HSE06's at r²SCAN's lattice, with the valence edge raised as spin–orbit coupling raises r²SCAN's. The code is our DFT code, but for the channel's lattice and spin–orbit shift and the glass's ε∞, which are VASP's. VASP is version 6.6.1, in our patched build r9 for the channel, and our patched build r10 for the permittivity. Stacks and cells of the glass are tested by their structures, with limits of our own, and those that fail are left out of the means. A stack fails if no chain of bonds leads through its insulator, if it holds a molecule of N₂, or if it partly crystallised. A cell of the glass fails for either of the last two reasons, and also counts as partly crystallised if neighbouring cations' bond-order vectors q₆ overlap by over 0.5 on average. One with a bond between two anions is also run in r²SCAN on 2×2×2 k-points, and fails unless it has a gap of at least 0.5 eV there. Any that fail several tests are counted under only one. The method's own check against measurements was made without these tests. PET-MAD gives forces in two ways, as the gradient of its energy and by a quicker direct prediction, which needn't agree with it. The glass alone was quenched with the gradient. The stacks, and the glasses in the method's own check against measurements, were quenched with the direct forces. On average, the middles of the stacks' films are 94% as dense as the glass. The optical permittivity is from r²SCAN in VASP.", "check_against_measurements": {"summary": "This method failed its check, against internal photoemission from one group on 12 channels and photoemission from seven groups on silicon. Between channels, a change in the insulator's conduction edge over the channel's valence edge was 0.68 eV off (root mean square), where 0.5 was allowed and predicting no change gives 0.70. A change of insulator was 0.69 eV off for electrons, against 0.64, and 0.87 for holes, against 0.92. Without silica, both were about twice as far off as predicting no change. Against internal photoemission, the conduction edges of insulators other than silica lay 0.5 eV too low on silicon, on average, and 0.5 eV too high on germanium. Barriers for holes were 0.7 eV too high on average, and Al₂O₃'s and HfO₂'s on silicon 0.9 to 2.3 eV too high. Nine of the alloy channels weren't compared, SiGe among them. The channel's gap, which the barrier for electrons subtracts, is unchecked, as are the density, the permittivity and the bonds.", "properties": {}}, "caveats": ["The potential feels no long-range field, and it sets where the ions near the interface end up, and so the interface's dipole. Melting eight pairs again in r²SCAN moved their mean barriers by up to 0.7 eV, and the standard errors leave that out.", "A stack has a gap if r²SCAN gives it over 0.3 eV at its one k-point. The others are averaged in, and the mean is unsound if they are the majority.", "By our own rule, a cell is partly crystallised if its cations' strongest Bragg peak is over half a perfect crystal's. Glassy ones have 0.15 to 0.4 of it, and some lie between.", "The hybrid's gaps of these glasses can miss those of real films by about 2 eV either way. Silica's is 9.9 eV against a measured 8.9 (Afanas'ev and Stesmans, 2000)."], "against_photoemission": "This very pair wasn't compared. In the check's Al₂O₃ on GaSb, the insulator's conduction edge over the channel's valence edge is within 0.1 eV of one group's measured value, and the barrier for holes is 1.14 eV above what follows from that group's gap of the insulator. This design may miss by another amount.", "percent_of_stacks_with_a_gap": 100.0, "channel_gap_ev": 0.516, "values": {"electron_barrier_ev": 2.119, "hole_barrier_ev": 4.164, "insulator_gap_ev": 6.799, "density_g_cm3": 2.9, "optical_permittivity": 2.679}, "standard_errors_of_sampling": {"electron_barrier_ev": 0.123, "hole_barrier_ev": 0.143, "insulator_gap_ev": 0.087, "density_g_cm3": 0.035, "optical_permittivity": 0.02}, "standard_deviation_between_stacks_ev": 0.362, "with_the_glass_edges_from": {"r2scan": {"electron_barrier_ev": 1.348, "hole_barrier_ev": 2.196}, "hse06": {"electron_barrier_ev": 1.551, "hole_barrier_ev": 3.05}, "dielectric_dependent_pbe0_at_rest": {"electron_barrier_ev": 2.252, "hole_barrier_ev": 4.278}}, "tests_of_the_structures": {"stacks": {"calculated": 10, "passed": 10}, "cells_of_the_glass": {"calculated": 6, "passed": 6}}, "definitions": "The barrier for holes is the channel's valence edge less the insulator's, and that for electrons is the insulator's conduction edge less the channel's. By our own rule, the glass's valence edge passes over one filled level for every 20 anions, which in oxides usually puts it 0.2 to 0.7 eV under the highest, and with nitrogen can put it further. Its conduction edge passes over up to as many empty levels that are spread over fewer than ten atoms.", "run_times": ["r²SCAN and HSE06 on the channel's crystal in our DFT code (8 atoms): 64 s on 16 vCPUs (AMD EPYC).", "melt and quench of the insulator on the channel with PET-MAD, 10 runs (288 atoms): 866 to 2,105 s each on 16 vCPUs (AMD EPYC, Intel Xeon).", "r²SCAN relaxation of the stack in our DFT code, 10 runs (288 atoms): 220 to 825 s each on 16 vCPUs (AMD EPYC, Intel Xeon).", "melt, quench and vibrations of the glass with PET-MAD, on its energy's gradient, 6 runs (127 atoms): 3,859 to 5,765 s each on 4 vCPUs (AMD EPYC).", "r²SCAN relaxation of the glass in our DFT code, 6 runs (127 atoms): 131 to 364 s each on 16 vCPUs (AMD EPYC, Intel Xeon).", "levels of the glass in our DFT code, once with HSE06 and twice with dielectric-dependent PBE0, 6 runs (127 atoms): 166 to 451 s each on 16 vCPUs (AMD EPYC, Intel Xeon)."]}